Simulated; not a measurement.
{"material": "amorphous Ti₀.₆Zn₀.₄O₁.₃₇N₀.₁₅ on GaN", "family": "amorphous insulators on GaN and silicon carbide", "design": {"channel": "GaN", "host": "Ti", "guest": "Zn", "share": 0.4, "nitrogen": 0.1}, "what": "one periodic stack of amorphous Ti₀.₆Zn₀.₄O₁.₃₇N₀.₁₅ and GaN(0001), with two interfaces", "formula": "Ga120Ti29Zn19H18N128O74", "method": "Quenched from the melt with the learned potential PET-MAD, and partly relaxed in r²SCAN with the channel's inner planes held. The barriers use this stack's line-up, HSE06 edges for the channel, and dielectric-dependent PBE0 edges for the vibrating glass. The channel is two mirrored halves, whose backs are capped with hydrogen and face each other across a gap.", "check_against_measurements": {"summary": "Barriers for holes were compared with 18 photoemission values from three groups, mostly of simple oxides on GaN. A change of insulator within one group's values was 0.63 eV off, against 1.03 eV for predicting no change, but among the metal oxides alone it was hardly better than predicting no change. Barriers for electrons failed the same check (1.6 eV off, no better than no change), and oxynitrides, the interface's own dipole and the other properties are unchecked.", "properties": {"barrier for holes": {"bar": "missed, with an error in a change of 0.63 eV, where 0.5 was allowed and predicting no change gives 1.03", "least_change_taken_as_resolved": "0.65 eV"}}, "failed": {"barrier for electrons": "an error in a change of 1.63 eV, against a bar of 0.50 and 1.60 for predicting no change"}}, "known_limit": "Against 12 measured cases on GaN and SiC, ten of this method's conduction edges were within about 0.8 eV, as often high as low. MgO's was about 3 eV too low, and that of an oxide of Al and Ti 1.5 eV too high. So a change in the barrier for electrons between insulators was no better than predicting none.", "caveats": ["By our own rule, a cell is partly crystallised if its cations' strongest Bragg peak is over half a perfect crystal's. Glassy ones have 0.15 to 0.4 of it, and some lie between.", "The hybrid's gaps of these glasses can miss those of real films by about 2 eV either way. Silica's is 9.9 eV against a measured 8.9 (Afanas'ev and Stesmans, 2000), and MgO's barriers on GaN are 2.3 eV for holes and 0.1 for electrons, against a measured 1.2 and 2.8 (Supardan and colleagues, 2019)."], "against_photoemission": "This very pair wasn't compared. In the check's TiO₂ on GaN, the insulator's conduction edge over the channel's valence edge is 0.53 eV above one group's measured value, and the barrier for holes is 0.34 eV above one group's measured value. Nitrogen moves the valence edge, and this design may miss by another amount.", "quench_ps": 14.7, "partly_crystallised": false, "strongest_bragg_peak_of_the_cations": 0.325, "barriers_ev": {"electrons": 0.612, "holes": 0.526}, "r2scan_gap_at_one_k_point_ev": 2.426, "largest_force_left_ev_angstrom": 0.099, "structure_from_learned_potential": {"lattice_angstrom": [[9.567, 5.524, 0.0], [-9.567, 5.524, 0.0], [0.0, 0.0, 46.381]], "sites_fractional": [["Ga", 0.9994, 0.4976, 0.6046], ["Ga", 0.1639, 0.8261, 0.6053], ["Ga", 0.9997, 0.0, 0.6048], ["Ga", 0.1709, 0.3358, 0.6051], ["Ga", 0.3354, 0.6683, 0.6043], ["Ga", 0.3364, 0.1648, 0.6052], ["Ga", 0.5009, 0.4985, 0.6042], ["Ga", 0.6671, 0.8338, 0.6047], ["Ga", 0.5002, 0.0006, 0.6052], ["Ga", 0.6683, 0.3337, 0.6034], ["Ga", 0.8347, 0.6657, 0.6055], ["Ga", 0.8351, 0.1647, 0.6038], ["N", 0.1666, 0.6621, 0.5905], ["N", 0.3309, 0.9957, 0.5919], ["N", 0.1693, 0.1666, 0.5919], ["N", 0.336, 0.5017, 0.5909], ["N", 0.5014, 0.8357, 0.5908], ["N", 0.5006, 0.3312, 0.5903], ["N", 0.6679, 0.667, 0.5918], ["N", 0.8327, 0.9982, 0.5905], ["N", 0.6673, 0.1654, 0.591], ["N", 0.8345, 0.5009, 0.5904], ["N", 0.0, 0.8331, 0.5916], ["N", 0.0033, 0.3323, 0.591], ["Ga", 0.1667, 0.6659, 0.5489], ["Ga", 0.3329, 0.9993, 0.5494], ["Ga", 0.1671, 0.1668, 0.5494], ["Ga", 0.3336, 0.5003, 0.5489], ["Ga", 0.5003, 0.8338, 0.5489], ["Ga", 0.4999, 0.333, 0.5486], ["Ga", 0.667, 0.6668, 0.5493], ["Ga", 0.8331, 0.9996, 0.5487], ["Ga", 0.6666, 0.1662, 0.5489], ["Ga", 0.8337, 0.5005, 0.5487], ["Ga", 0.9999, 0.8332, 0.5493], ["Ga", 0.0008, 0.3335, 0.549], ["N", 0.0, 0.5, 0.5351], ["N", 0.1667, 0.8333, 0.5351], ["N", 0.0, 0.0, 0.5351], ["N", 0.1667, 0.3333, 0.5351], ["N", 0.3333, 0.6667, 0.5351], ["N", 0.3333, 0.1667, 0.5351], ["N", 0.5, 0.5, 0.5351], ["N", 0.6667, 0.8333, 0.5351], ["N", 0.5, 0.0, 0.5351], ["N", 0.6667, 0.3333, 0.5351], ["N", 0.8333, 0.6667, 0.5351], ["N", 0.8333, 0.1667, 0.5351], ["Ga", 0.0, 0.5, 0.4929], ["Ga", 0.1667, 0.8333, 0.4929], ["Ga", 0.0, 0.0, 0.4929], ["Ga", 0.1667, 0.3333, 0.4929], ["Ga", 0.3333, 0.6667, 0.4929], ["Ga", 0.3333, 0.1667, 0.4929], ["Ga", 0.5, 0.5, 0.4929], ["Ga", 0.6667, 0.8333, 0.4929], ["Ga", 0.5, 0.0, 0.4929], ["Ga", 0.6667, 0.3333, 0.4929], ["Ga", 0.8333, 0.6667, 0.4929], ["Ga", 0.8333, 0.1667, 0.4929], ["N", 0.1667, 0.6667, 0.4791], ["N", 0.3333, 1.0, 0.4791], ["N", 0.1667, 0.1667, 0.4791], ["N", 0.3333, 0.5, 0.4791], ["N", 0.5, 0.8333, 0.4791], ["N", 0.5, 0.3333, 0.4791], ["N", 0.6667, 0.6667, 0.4791], ["N", 0.8333, 1.0, 0.4791], ["N", 0.6667, 0.1667, 0.4791], ["N", 0.8333, 0.5, 0.4791], ["N", 0.0, 0.8333, 0.4791], ["N", 1.0, 0.3333, 0.4791], ["Ga", 0.1667, 0.6667, 0.4369], ["Ga", 0.3333, 1.0, 0.4369], ["Ga", 0.1667, 0.1667, 0.4369], ["Ga", 0.3333, 0.5, 0.4369], ["Ga", 0.5, 0.8333, 0.4369], ["Ga", 0.5, 0.3333, 0.4369], ["Ga", 0.6667, 0.6667, 0.4369], ["Ga", 0.8333, 1.0, 0.4369], ["Ga", 0.6667, 0.1667, 0.4369], ["Ga", 0.8333, 0.5, 0.4369], ["Ga", 0.0, 0.8333, 0.4369], ["Ga", 1.0, 0.3333, 0.4369], ["N", 0.0, 0.5, 0.4231], ["N", 0.1667, 0.8333, 0.4231], ["N", 0.0, 0.0, 0.4231], ["N", 0.1667, 0.3333, 0.4231], ["N", 0.3333, 0.6667, 0.4231], ["N", 0.3333, 0.1667, 0.4231], ["N", 0.5, 0.5, 0.4231], ["N", 0.6667, 0.8333, 0.4231], ["N", 0.5, 0.0, 0.4231], ["N", 0.6667, 0.3333, 0.4231], ["N", 0.8333, 0.6667, 0.4231], ["N", 0.8333, 0.1667, 0.4231], ["Ga", 0.0, 0.5, 0.3809], ["Ga", 0.1667, 0.8333, 0.3809], ["Ga", 0.0, 0.0, 0.3809], ["Ga", 0.1667, 0.3333, 0.3809], ["Ga", 0.3333, 0.6667, 0.3809], ["Ga", 0.3333, 0.1667, 0.3809], ["Ga", 0.5, 0.5, 0.3809], ["Ga", 0.6667, 0.8333, 0.3809], ["Ga", 0.5, 0.0, 0.3809], ["Ga", 0.6667, 0.3333, 0.3809], ["Ga", 0.8333, 0.6667, 0.3809], ["Ga", 0.8333, 0.1667, 0.3809], ["N", 0.1667, 0.6667, 0.3671], ["N", 0.3333, 1.0, 0.3671], ["N", 0.1667, 0.1667, 0.3671], ["N", 0.3333, 0.5, 0.3671], ["N", 0.5, 0.8333, 0.3671], ["N", 0.5, 0.3333, 0.3671], ["N", 0.6667, 0.6667, 0.3671], ["N", 0.8333, 1.0, 0.3671], ["N", 0.6667, 0.1667, 0.3671], ["N", 0.8333, 0.5, 0.3671], ["N", 0.0, 0.8333, 0.3671], ["N", 1.0, 0.3333, 0.3671], ["H", 0.3333, 1.0, 0.3452], ["H", 0.1667, 0.1667, 0.3452], ["H", 0.3333, 0.5, 0.3452], ["H", 0.5, 0.8333, 0.3452], ["H", 0.6667, 0.6667, 0.3452], ["H", 0.6667, 0.1667, 0.3452], ["H", 0.8333, 0.5, 0.3452], ["H", 0.0, 0.8333, 0.3452], ["H", 1.0, 0.3333, 0.3452], ["Ga", 0.9985, 0.4975, 0.0012], ["Ga", 0.166, 0.8311, 0.9989], ["Ga", 0.9988, 0.0007, 0.0001], ["Ga", 0.1622, 0.3295, 0.0], ["Ga", 0.3339, 0.6681, 0.9999], ["Ga", 0.3345, 0.1672, 0.9992], ["Ga", 0.4965, 0.5001, 0.9978], ["Ga", 0.6637, 0.8334, 0.0015], ["Ga", 0.4996, 0.0019, 0.0018], ["Ga", 0.6662, 0.3354, 0.0002], ["Ga", 0.831, 0.6667, 0.9981], ["Ga", 0.8321, 0.1654, 0.0021], ["N", 0.1661, 0.6652, 0.0136], ["N", 0.3294, 0.9992, 0.0138], ["N", 0.1672, 0.1648, 0.0136], ["N", 0.3302, 0.4987, 0.0127], ["N", 0.499, 0.8345, 0.0146], ["N", 0.4991, 0.3364, 0.0133], ["N", 0.6635, 0.6642, 0.013], ["N", 0.8312, 0.9984, 0.0147], ["N", 0.666, 0.1681, 0.0146], ["N", 0.8327, 0.5031, 0.0136], ["N", 0.9991, 0.8322, 0.0124], ["N", 0.9997, 0.3324, 0.0149], ["Ga", 0.1669, 0.6667, 0.0558], ["Ga", 0.3322, 1.0, 0.0559], ["Ga", 0.1671, 0.1663, 0.0558], ["Ga", 0.3333, 0.4998, 0.0554], ["Ga", 0.4999, 0.8335, 0.0564], ["Ga", 0.4998, 0.3341, 0.0555], ["Ga", 0.6663, 0.6655, 0.0555], ["Ga", 0.8333, 0.9997, 0.0565], ["Ga", 0.6666, 0.1671, 0.0564], ["Ga", 0.8331, 0.5008, 0.0558], ["Ga", 0.9999, 0.8328, 0.0552], ["Ga", 0.0006, 0.3335, 0.0565], ["N", 0.0, 0.5, 0.0698], ["N", 0.1667, 0.8333, 0.0698], ["N", 0.0, 0.0, 0.0698], ["N", 0.1667, 0.3333, 0.0698], ["N", 0.3333, 0.6667, 0.0698], ["N", 0.3333, 0.1667, 0.0698], ["N", 0.5, 0.5, 0.0698], ["N", 0.6667, 0.8333, 0.0698], ["N", 0.5, 0.0, 0.0698], ["N", 0.6667, 0.3333, 0.0698], ["N", 0.8333, 0.6667, 0.0698], ["N", 0.8333, 0.1667, 0.0698], ["Ga", 0.0, 0.5, 0.112], ["Ga", 0.1667, 0.8333, 0.112], ["Ga", 0.0, 0.0, 0.112], ["Ga", 0.1667, 0.3333, 0.112], ["Ga", 0.3333, 0.6667, 0.112], ["Ga", 0.3333, 0.1667, 0.112], ["Ga", 0.5, 0.5, 0.112], ["Ga", 0.6667, 0.8333, 0.112], ["Ga", 0.5, 0.0, 0.112], ["Ga", 0.6667, 0.3333, 0.112], ["Ga", 0.8333, 0.6667, 0.112], ["Ga", 0.8333, 0.1667, 0.112], ["N", 0.1667, 0.6667, 0.1258], ["N", 0.3333, 1.0, 0.1258], ["N", 0.1667, 0.1667, 0.1258], ["N", 0.3333, 0.5, 0.1258], ["N", 0.5, 0.8333, 0.1258], ["N", 0.5, 0.3333, 0.1258], ["N", 0.6667, 0.6667, 0.1258], ["N", 0.8333, 1.0, 0.1258], ["N", 0.6667, 0.1667, 0.1258], ["N", 0.8333, 0.5, 0.1258], ["N", 0.0, 0.8333, 0.1258], ["N", 1.0, 0.3333, 0.1258], ["Ga", 0.1667, 0.6667, 0.168], ["Ga", 0.3333, 1.0, 0.168], ["Ga", 0.1667, 0.1667, 0.168], ["Ga", 0.3333, 0.5, 0.168], ["Ga", 0.5, 0.8333, 0.168], ["Ga", 0.5, 0.3333, 0.168], ["Ga", 0.6667, 0.6667, 0.168], ["Ga", 0.8333, 1.0, 0.168], ["Ga", 0.6667, 0.1667, 0.168], ["Ga", 0.8333, 0.5, 0.168], ["Ga", 0.0, 0.8333, 0.168], ["Ga", 1.0, 0.3333, 0.168], ["N", 0.0, 0.5, 0.1818], ["N", 0.1667, 0.8333, 0.1818], ["N", 0.0, 0.0, 0.1818], ["N", 0.1667, 0.3333, 0.1818], ["N", 0.3333, 0.6667, 0.1818], ["N", 0.3333, 0.1667, 0.1818], ["N", 0.5, 0.5, 0.1818], ["N", 0.6667, 0.8333, 0.1818], ["N", 0.5, 0.0, 0.1818], ["N", 0.6667, 0.3333, 0.1818], ["N", 0.8333, 0.6667, 0.1818], ["N", 0.8333, 0.1667, 0.1818], ["Ga", 0.0, 0.5, 0.224], ["Ga", 0.1667, 0.8333, 0.224], ["Ga", 0.0, 0.0, 0.224], ["Ga", 0.1667, 0.3333, 0.224], ["Ga", 0.3333, 0.6667, 0.224], ["Ga", 0.3333, 0.1667, 0.224], ["Ga", 0.5, 0.5, 0.224], ["Ga", 0.6667, 0.8333, 0.224], ["Ga", 0.5, 0.0, 0.224], ["Ga", 0.6667, 0.3333, 0.224], ["Ga", 0.8333, 0.6667, 0.224], ["Ga", 0.8333, 0.1667, 0.224], ["N", 0.1667, 0.6667, 0.2378], ["N", 0.3333, 1.0, 0.2378], ["N", 0.1667, 0.1667, 0.2378], ["N", 0.3333, 0.5, 0.2378], ["N", 0.5, 0.8333, 0.2378], ["N", 0.5, 0.3333, 0.2378], ["N", 0.6667, 0.6667, 0.2378], ["N", 0.8333, 1.0, 0.2378], ["N", 0.6667, 0.1667, 0.2378], ["N", 0.8333, 0.5, 0.2378], ["N", 0.0, 0.8333, 0.2378], ["N", 1.0, 0.3333, 0.2378], ["H", 0.3333, 1.0, 0.2598], ["H", 0.1667, 0.1667, 0.2598], ["H", 0.3333, 0.5, 0.2598], ["H", 0.5, 0.8333, 0.2598], ["H", 0.6667, 0.6667, 0.2598], ["H", 0.6667, 0.1667, 0.2598], ["H", 0.8333, 0.5, 0.2598], ["H", 0.0, 0.8333, 0.2598], ["H", 1.0, 0.3333, 0.2598], ["O", 0.5258, 0.3328, 0.9133], ["O", 0.727, 0.6821, 0.7854], ["O", 0.4278, 0.5218, 0.8024], ["Zn", 0.1714, 0.0023, 0.7014], ["Zn", 0.6616, 0.68, 0.8715], ["Ti", 0.9426, 0.4472, 0.7723], ["Ti", 0.162, 0.205, 0.8681], ["O", 0.3653, 0.189, 0.9592], ["O", 0.833, 0.49, 0.6869], ["O", 0.5469, 0.2353, 0.7438], ["Zn", 0.3287, 0.5213, 0.8351], ["Ti", 0.6923, 0.5157, 0.9231], ["N", 0.5023, 0.4907, 0.7456], ["Ti", 0.5265, 0.5986, 0.7114], ["O", 0.5857, 0.0149, 0.8189], ["O", 0.1329, 0.7745, 0.6432], ["O", 0.8664, 0.3237, 0.7431], ["Ti", 0.996, 0.1367, 0.672], ["Ti", 0.5013, 0.9957, 0.8859], ["N", 0.2385, 0.1118, 0.743], ["O", 0.6253, 0.7722, 0.7341], ["O", 0.2857, 0.7683, 0.8001], ["O", 0.6095, 0.3547, 0.8318], ["N", 0.9512, 0.6663, 0.8307], ["N", 0.1838, 0.5617, 0.8538], ["Ti", 0.4835, 0.9147, 0.7882], ["O", 0.4777, 0.5069, 0.9567], ["O", 0.3607, 0.5569, 0.9074], ["O", 0.8735, 0.9913, 0.9138], ["O", 0.4292, 0.6989, 0.6967], ["O", 0.6533, 0.8421, 0.6449], ["O", 0.2039, 0.7035, 0.9102], ["Ti", 0.4937, 0.8405, 0.7273], ["O", 0.6758, 0.3326, 0.6435], ["Ti", 0.3839, 0.0703, 0.7471], ["Ti", 0.5011, 0.1579, 0.6725], ["O", 0.9698, 0.0002, 0.9607], ["O", 0.675, 0.1878, 0.9134], ["Zn", 0.5441, 0.1661, 0.8209], ["Zn", 0.0738, 0.0295, 0.7658], ["N", 0.6713, 0.6887, 0.9146], ["O", 0.166, 0.1658, 0.6852], ["Ti", 0.9001, 0.6819, 0.7923], ["Ti", 0.3143, 0.6755, 0.8847], ["O", 0.5831, 0.8129, 0.8007], ["Ti", 0.2251, 0.6981, 0.7634], ["N", 0.6697, 0.3252, 0.9594], ["O", 0.3679, 0.7018, 0.9604], ["O", 0.1477, 0.2941, 0.9607], ["Ti", 0.6074, 0.8644, 0.8416], ["Zn", 0.2523, 0.5463, 0.673], ["Ti", 0.0029, 0.165, 0.9362], ["O", 0.3238, 0.861, 0.7406], ["O", 0.972, 0.4778, 0.644], ["O", 0.1563, 0.2168, 0.9093], ["O", 0.1985, 0.3469, 0.6452], ["Zn", 0.8772, 0.9846, 0.8731], ["N", 0.7757, 0.8498, 0.8431], ["O", 0.4808, 0.0083, 0.9622], ["O", 0.0223, 0.8131, 0.6919], ["Zn", 0.1376, 0.682, 0.8312], ["Zn", 0.8033, 0.8859, 0.7983], ["O", 0.3788, 0.0546, 0.6997], ["O", 0.4058, 0.705, 0.7604], ["Ti", 0.5269, 0.3219, 0.8687], ["O", 0.515, 0.3348, 0.686], ["O", 0.9788, 0.3879, 0.8057], ["O", 0.8952, 0.0161, 0.7671], ["Zn", 0.8657, 0.8255, 0.6709], ["O", 0.7913, 0.4781, 0.779], ["Ti", 0.0295, 0.3732, 0.8428], ["O", 0.1257, 0.6009, 0.6917], ["Zn", 0.0342, 0.4365, 0.717], ["Zn", 0.0392, 0.6363, 0.9355], ["Ti", 0.8029, 0.8337, 0.9402], ["O", 0.677, 0.2089, 0.689], ["O", 0.6746, 0.6309, 0.6902], ["O", 0.9735, 0.292, 0.6886], ["O", 0.4959, 0.47, 0.6436], ["O", 0.5943, 0.9965, 0.7537], ["O", 0.9745, 0.0024, 0.6439], ["Ti", 0.8444, 0.3164, 0.6654], ["Zn", 0.6247, 0.4249, 0.7589], ["O", 0.3876, 0.0061, 0.9148], ["Zn", 0.8043, 0.9466, 0.7325], ["O", 0.394, 0.8518, 0.8623], ["O", 0.6589, 0.8225, 0.961], ["O", 0.497, 0.9993, 0.646], ["O", 0.4751, 0.8244, 0.9131], ["Ti", 0.3448, 0.3278, 0.6642], ["O", 0.8228, 0.6821, 0.9574], ["O", 0.503, 0.1405, 0.8655], ["O", 0.1744, 0.3234, 0.8377], ["O", 0.4186, 0.051, 0.7865], ["O", 0.492, 0.6856, 0.8572], ["O", 0.1764, 0.8064, 0.9591], ["O", 0.828, 0.6539, 0.6457], ["O", 0.13, 0.5093, 0.7536], ["Ti", 0.6857, 0.4848, 0.669], ["O", 0.3567, 0.6898, 0.6438], ["O", 0.6797, 0.5133, 0.8771], ["O", 0.8508, 0.1795, 0.6436], ["O", 0.3569, 0.2949, 0.865], ["O", 0.8494, 0.183, 0.9624], ["O", 0.0815, 0.0221, 0.8596], ["O", 0.0051, 0.8786, 0.794], ["Ti", 0.3466, 0.8485, 0.9396], ["O", 0.5858, 0.9513, 0.6969], ["Zn", 0.3191, 0.3222, 0.9383], ["Ti", 0.0234, 0.6654, 0.6713], ["Ti", 0.5348, 0.6355, 0.7768], ["Zn", 0.3418, 0.3116, 0.7333], ["O", 0.9458, 0.2847, 0.9153], ["Ti", 0.8304, 0.3213, 0.9425], ["Zn", 0.6859, 0.1824, 0.7306], ["O", 0.0374, 0.6599, 0.7706], ["O", 0.3452, 0.4383, 0.6964], ["Zn", 0.8089, 0.4887, 0.8479], ["O", 0.8804, 0.9909, 0.6952], ["O", 0.9805, 0.4764, 0.9615], ["O", 0.8503, 0.5128, 0.918], ["O", 0.9635, 0.1901, 0.8651], ["Ti", 0.5136, 0.8462, 0.6629], ["Ti", 0.5131, 0.1828, 0.9392], ["N", 0.8625, 0.3558, 0.8611], ["Ti", 0.4899, 0.6636, 0.9337], ["Ti", 0.8165, 0.2098, 0.8841], ["O", 0.6753, 0.0144, 0.8713], ["O", 0.3607, 0.1757, 0.6454], ["Zn", 0.978, 0.8535, 0.8387]]}, "structure_after_r2scan": {"lattice_angstrom": [[9.567, 5.524, 0.0], [-9.567, 5.524, 0.0], [0.0, 0.0, 46.381]], "sites_fractional": [["Ga", 0.9998, 0.4978, 0.6048], ["Ga", 0.1639, 0.8262, 0.6057], ["Ga", 0.0007, 0.0008, 0.6047], ["Ga", 0.17, 0.3333, 0.6051], ["Ga", 0.3357, 0.6682, 0.6051], ["Ga", 0.3367, 0.1652, 0.6054], ["Ga", 0.5005, 0.4984, 0.6042], ["Ga", 0.6676, 0.8343, 0.605], ["Ga", 0.5003, 0.0007, 0.6053], ["Ga", 0.6683, 0.3343, 0.6037], ["Ga", 0.8346, 0.6656, 0.6057], ["Ga", 0.8348, 0.1654, 0.6036], ["N", 0.1673, 0.6626, 0.5909], ["N", 0.331, 0.9957, 0.5922], ["N", 0.1701, 0.166, 0.5915], ["N", 0.335, 0.5012, 0.5913], ["N", 0.5017, 0.8355, 0.591], ["N", 0.5009, 0.3317, 0.5903], ["N", 0.6679, 0.6671, 0.5919], ["N", 0.8333, 0.9988, 0.5906], ["N", 0.6669, 0.166, 0.5911], ["N", 0.8349, 0.5011, 0.5906], ["N", 0.0001, 0.8329, 0.5918], ["N", 0.0034, 0.3327, 0.591], ["Ga", 0.1668, 0.666, 0.5491], ["Ga", 0.3328, 0.9993, 0.5495], ["Ga", 0.1674, 0.1667, 0.5493], ["Ga", 0.3333, 0.5003, 0.5492], ["Ga", 0.5002, 0.8338, 0.5491], ["Ga", 0.5, 0.333, 0.5487], ["Ga", 0.6671, 0.6669, 0.5494], ["Ga", 0.8332, 0.9996, 0.5488], ["Ga", 0.6664, 0.1664, 0.5489], ["Ga", 0.8337, 0.5006, 0.5489], ["Ga", 1.0, 0.8332, 0.5495], ["Ga", 0.001, 0.3338, 0.549], ["N", 0.0, 0.5, 0.5351], ["N", 0.1667, 0.8333, 0.5351], ["N", 0.0, 0.0, 0.5351], ["N", 0.1667, 0.3333, 0.5351], ["N", 0.3333, 0.6667, 0.5351], ["N", 0.3333, 0.1667, 0.5351], ["N", 0.5, 0.5, 0.5351], ["N", 0.6667, 0.8333, 0.5351], ["N", 0.5, 0.0, 0.5351], ["N", 0.6667, 0.3333, 0.5351], ["N", 0.8333, 0.6667, 0.5351], ["N", 0.8333, 0.1667, 0.5351], ["Ga", 0.0, 0.5, 0.4929], ["Ga", 0.1667, 0.8333, 0.4929], ["Ga", 0.0, 0.0, 0.4929], ["Ga", 0.1667, 0.3333, 0.4929], ["Ga", 0.3333, 0.6667, 0.4929], ["Ga", 0.3333, 0.1667, 0.4929], ["Ga", 0.5, 0.5, 0.4929], ["Ga", 0.6667, 0.8333, 0.4929], ["Ga", 0.5, 0.0, 0.4929], ["Ga", 0.6667, 0.3333, 0.4929], ["Ga", 0.8333, 0.6667, 0.4929], ["Ga", 0.8333, 0.1667, 0.4929], ["N", 0.1667, 0.6667, 0.4791], ["N", 0.3333, 1.0, 0.4791], ["N", 0.1667, 0.1667, 0.4791], ["N", 0.3333, 0.5, 0.4791], ["N", 0.5, 0.8333, 0.4791], ["N", 0.5, 0.3333, 0.4791], ["N", 0.6667, 0.6667, 0.4791], ["N", 0.8333, 1.0, 0.4791], ["N", 0.6667, 0.1667, 0.4791], ["N", 0.8333, 0.5, 0.4791], ["N", 0.0, 0.8333, 0.4791], ["N", 1.0, 0.3333, 0.4791], ["Ga", 0.1667, 0.6667, 0.4369], ["Ga", 0.3333, 1.0, 0.4369], ["Ga", 0.1667, 0.1667, 0.4369], ["Ga", 0.3333, 0.5, 0.4369], ["Ga", 0.5, 0.8333, 0.4369], ["Ga", 0.5, 0.3333, 0.4369], ["Ga", 0.6667, 0.6667, 0.4369], ["Ga", 0.8333, 1.0, 0.4369], ["Ga", 0.6667, 0.1667, 0.4369], ["Ga", 0.8333, 0.5, 0.4369], ["Ga", 0.0, 0.8333, 0.4369], ["Ga", 1.0, 0.3333, 0.4369], ["N", 0.0, 0.5, 0.4231], ["N", 0.1667, 0.8333, 0.4231], ["N", 0.0, 0.0, 0.4231], ["N", 0.1667, 0.3333, 0.4231], ["N", 0.3333, 0.6667, 0.4231], ["N", 0.3333, 0.1667, 0.4231], ["N", 0.5, 0.5, 0.4231], ["N", 0.6667, 0.8333, 0.4231], ["N", 0.5, 0.0, 0.4231], ["N", 0.6667, 0.3333, 0.4231], ["N", 0.8333, 0.6667, 0.4231], ["N", 0.8333, 0.1667, 0.4231], ["Ga", 0.0, 0.5, 0.3809], ["Ga", 0.1667, 0.8333, 0.3809], ["Ga", 0.0, 0.0, 0.3809], ["Ga", 0.1667, 0.3333, 0.3809], ["Ga", 0.3333, 0.6667, 0.3809], ["Ga", 0.3333, 0.1667, 0.3809], ["Ga", 0.5, 0.5, 0.3809], ["Ga", 0.6667, 0.8333, 0.3809], ["Ga", 0.5, 0.0, 0.3809], ["Ga", 0.6667, 0.3333, 0.3809], ["Ga", 0.8333, 0.6667, 0.3809], ["Ga", 0.8333, 0.1667, 0.3809], ["N", 0.1667, 0.6667, 0.3671], ["N", 0.3333, 1.0, 0.3671], ["N", 0.1667, 0.1667, 0.3671], ["N", 0.3333, 0.5, 0.3671], ["N", 0.5, 0.8333, 0.3671], ["N", 0.5, 0.3333, 0.3671], ["N", 0.6667, 0.6667, 0.3671], ["N", 0.8333, 1.0, 0.3671], ["N", 0.6667, 0.1667, 0.3671], ["N", 0.8333, 0.5, 0.3671], ["N", 0.0, 0.8333, 0.3671], ["N", 1.0, 0.3333, 0.3671], ["H", 0.3333, 1.0, 0.3452], ["H", 0.1667, 0.1667, 0.3452], ["H", 0.3333, 0.5, 0.3452], ["H", 0.5, 0.8333, 0.3452], ["H", 0.6667, 0.6667, 0.3452], ["H", 0.6667, 0.1667, 0.3452], ["H", 0.8333, 0.5, 0.3452], ["H", 0.0, 0.8333, 0.3452], ["H", 1.0, 0.3333, 0.3452], ["Ga", 0.9987, 0.4984, 0.0011], ["Ga", 0.1668, 0.8329, 0.9994], ["Ga", 0.9995, 0.0024, 0.0001], ["Ga", 0.163, 0.3308, 0.9998], ["Ga", 0.3347, 0.6693, 0.9999], ["Ga", 0.3357, 0.169, 0.9987], ["Ga", 0.4977, 0.5018, 0.9974], ["Ga", 0.6644, 0.8349, 0.0014], ["Ga", 0.5001, 0.0029, 0.0016], ["Ga", 0.6667, 0.3352, 0.0008], ["Ga", 0.8324, 0.6698, 0.9983], ["Ga", 0.833, 0.167, 0.0017], ["N", 0.1668, 0.6661, 0.0137], ["N", 0.3308, 0.0012, 0.0138], ["N", 0.1684, 0.1664, 0.0135], ["N", 0.3314, 0.5, 0.0125], ["N", 0.4996, 0.8357, 0.0146], ["N", 0.4996, 0.3378, 0.0132], ["N", 0.6642, 0.6658, 0.013], ["N", 0.8319, 0.9998, 0.0146], ["N", 0.6669, 0.1677, 0.0149], ["N", 0.8333, 0.5049, 0.0136], ["N", 0.0003, 0.8344, 0.0127], ["N", 0.0005, 0.3337, 0.0149], ["Ga", 0.167, 0.6667, 0.0558], ["Ga", 0.3324, 0.0004, 0.0558], ["Ga", 0.1673, 0.1665, 0.0556], ["Ga", 0.3334, 0.4999, 0.0552], ["Ga", 0.5, 0.8337, 0.0564], ["Ga", 0.4996, 0.3343, 0.0554], ["Ga", 0.6662, 0.6656, 0.0554], ["Ga", 0.8332, 1.0, 0.0563], ["Ga", 0.6668, 0.1667, 0.0565], ["Ga", 0.8332, 0.5012, 0.0557], ["Ga", 1.0, 0.8332, 0.0553], ["Ga", 0.0006, 0.3336, 0.0564], ["N", 0.0, 0.5, 0.0698], ["N", 0.1667, 0.8333, 0.0698], ["N", 0.0, 0.0, 0.0698], ["N", 0.1667, 0.3333, 0.0698], ["N", 0.3333, 0.6667, 0.0698], ["N", 0.3333, 0.1667, 0.0698], ["N", 0.5, 0.5, 0.0698], ["N", 0.6667, 0.8333, 0.0698], ["N", 0.5, 0.0, 0.0698], ["N", 0.6667, 0.3333, 0.0698], ["N", 0.8333, 0.6667, 0.0698], ["N", 0.8333, 0.1667, 0.0698], ["Ga", 0.0, 0.5, 0.112], ["Ga", 0.1667, 0.8333, 0.112], ["Ga", 0.0, 0.0, 0.112], ["Ga", 0.1667, 0.3333, 0.112], ["Ga", 0.3333, 0.6667, 0.112], ["Ga", 0.3333, 0.1667, 0.112], ["Ga", 0.5, 0.5, 0.112], ["Ga", 0.6667, 0.8333, 0.112], ["Ga", 0.5, 0.0, 0.112], ["Ga", 0.6667, 0.3333, 0.112], ["Ga", 0.8333, 0.6667, 0.112], ["Ga", 0.8333, 0.1667, 0.112], ["N", 0.1667, 0.6667, 0.1258], ["N", 0.3333, 1.0, 0.1258], ["N", 0.1667, 0.1667, 0.1258], ["N", 0.3333, 0.5, 0.1258], ["N", 0.5, 0.8333, 0.1258], ["N", 0.5, 0.3333, 0.1258], ["N", 0.6667, 0.6667, 0.1258], ["N", 0.8333, 1.0, 0.1258], ["N", 0.6667, 0.1667, 0.1258], ["N", 0.8333, 0.5, 0.1258], ["N", 0.0, 0.8333, 0.1258], ["N", 1.0, 0.3333, 0.1258], ["Ga", 0.1667, 0.6667, 0.168], ["Ga", 0.3333, 1.0, 0.168], ["Ga", 0.1667, 0.1667, 0.168], ["Ga", 0.3333, 0.5, 0.168], ["Ga", 0.5, 0.8333, 0.168], ["Ga", 0.5, 0.3333, 0.168], ["Ga", 0.6667, 0.6667, 0.168], ["Ga", 0.8333, 1.0, 0.168], ["Ga", 0.6667, 0.1667, 0.168], ["Ga", 0.8333, 0.5, 0.168], ["Ga", 0.0, 0.8333, 0.168], ["Ga", 1.0, 0.3333, 0.168], ["N", 0.0, 0.5, 0.1818], ["N", 0.1667, 0.8333, 0.1818], ["N", 0.0, 0.0, 0.1818], ["N", 0.1667, 0.3333, 0.1818], ["N", 0.3333, 0.6667, 0.1818], ["N", 0.3333, 0.1667, 0.1818], ["N", 0.5, 0.5, 0.1818], ["N", 0.6667, 0.8333, 0.1818], ["N", 0.5, 0.0, 0.1818], ["N", 0.6667, 0.3333, 0.1818], ["N", 0.8333, 0.6667, 0.1818], ["N", 0.8333, 0.1667, 0.1818], ["Ga", 0.0, 0.5, 0.224], ["Ga", 0.1667, 0.8333, 0.224], ["Ga", 0.0, 0.0, 0.224], ["Ga", 0.1667, 0.3333, 0.224], ["Ga", 0.3333, 0.6667, 0.224], ["Ga", 0.3333, 0.1667, 0.224], ["Ga", 0.5, 0.5, 0.224], ["Ga", 0.6667, 0.8333, 0.224], ["Ga", 0.5, 0.0, 0.224], ["Ga", 0.6667, 0.3333, 0.224], ["Ga", 0.8333, 0.6667, 0.224], ["Ga", 0.8333, 0.1667, 0.224], ["N", 0.1667, 0.6667, 0.2378], ["N", 0.3333, 1.0, 0.2378], ["N", 0.1667, 0.1667, 0.2378], ["N", 0.3333, 0.5, 0.2378], ["N", 0.5, 0.8333, 0.2378], ["N", 0.5, 0.3333, 0.2378], ["N", 0.6667, 0.6667, 0.2378], ["N", 0.8333, 1.0, 0.2378], ["N", 0.6667, 0.1667, 0.2378], ["N", 0.8333, 0.5, 0.2378], ["N", 0.0, 0.8333, 0.2378], ["N", 1.0, 0.3333, 0.2378], ["H", 0.3333, 1.0, 0.2598], ["H", 0.1667, 0.1667, 0.2598], ["H", 0.3333, 0.5, 0.2598], ["H", 0.5, 0.8333, 0.2598], ["H", 0.6667, 0.6667, 0.2598], ["H", 0.6667, 0.1667, 0.2598], ["H", 0.8333, 0.5, 0.2598], ["H", 0.0, 0.8333, 0.2598], ["H", 1.0, 0.3333, 0.2598], ["O", 0.5237, 0.3366, 0.913], ["O", 0.7322, 0.6845, 0.7862], ["O", 0.4372, 0.5301, 0.8045], ["Zn", 0.1752, 0.0013, 0.702], ["Zn", 0.6574, 0.6837, 0.8708], ["Ti", 0.9463, 0.4491, 0.7723], ["Ti", 0.1609, 0.2079, 0.8681], ["O", 0.3658, 0.191, 0.9587], ["O", 0.8356, 0.494, 0.6873], ["O", 0.5499, 0.2387, 0.7444], ["Zn", 0.3238, 0.5183, 0.8355], ["Ti", 0.6843, 0.5183, 0.9202], ["N", 0.5044, 0.493, 0.7462], ["Ti", 0.5307, 0.6035, 0.7124], ["O", 0.5798, 0.0118, 0.8201], ["O", 0.135, 0.7759, 0.6437], ["O", 0.8691, 0.3265, 0.743], ["Ti", 0.0102, 0.1438, 0.6719], ["Ti", 0.4772, 0.9853, 0.8836], ["N", 0.2437, 0.1157, 0.7437], ["O", 0.6311, 0.7769, 0.7344], ["O", 0.2918, 0.7675, 0.8005], ["O", 0.6093, 0.3548, 0.8321], ["N", 0.9585, 0.669, 0.8315], ["N", 0.1779, 0.5526, 0.855], ["Ti", 0.4844, 0.9154, 0.7883], ["O", 0.4813, 0.5106, 0.9564], ["O", 0.3577, 0.5546, 0.9079], ["O", 0.8744, 0.9941, 0.914], ["O", 0.4331, 0.7046, 0.6975], ["O", 0.6583, 0.8446, 0.6452], ["O", 0.1953, 0.696, 0.9122], ["Ti", 0.4988, 0.8451, 0.7278], ["O", 0.6767, 0.3355, 0.6437], ["Ti", 0.3875, 0.073, 0.7472], ["Ti", 0.5034, 0.1603, 0.6726], ["O", 0.9695, 0.004, 0.961], ["O", 0.6708, 0.1933, 0.9131], ["Zn", 0.5368, 0.1648, 0.8207], ["Zn", 0.0787, 0.0327, 0.7662], ["N", 0.6699, 0.6933, 0.9141], ["O", 0.1751, 0.1685, 0.6868], ["Ti", 0.9072, 0.6835, 0.793], ["Ti", 0.3013, 0.6666, 0.886], ["O", 0.5915, 0.8197, 0.8001], ["Ti", 0.2304, 0.6968, 0.7637], ["N", 0.6663, 0.3112, 0.9609], ["O", 0.3694, 0.7048, 0.9606], ["O", 0.1489, 0.2978, 0.9605], ["Ti", 0.6157, 0.8687, 0.841], ["Zn", 0.2616, 0.5582, 0.6757], ["Ti", 0.9999, 0.1681, 0.9366], ["O", 0.3277, 0.8628, 0.7416], ["O", 0.9728, 0.4791, 0.6442], ["O", 0.1542, 0.2213, 0.9089], ["O", 0.1902, 0.327, 0.645], ["Zn", 0.8836, 0.9841, 0.8736], ["N", 0.7812, 0.8544, 0.8432], ["O", 0.4787, 0.0065, 0.9622], ["O", 0.0241, 0.8144, 0.6923], ["Zn", 0.1548, 0.6971, 0.8343], ["Zn", 0.8105, 0.8886, 0.7982], ["O", 0.383, 0.0558, 0.7002], ["O", 0.4119, 0.7077, 0.7606], ["Ti", 0.5229, 0.3228, 0.8684], ["O", 0.5156, 0.3357, 0.6863], ["O", 0.9765, 0.3867, 0.8057], ["O", 0.8992, 0.0172, 0.7669], ["Zn", 0.8711, 0.8315, 0.6706], ["O", 0.7962, 0.4823, 0.7794], ["Ti", 0.0221, 0.369, 0.8432], ["O", 0.1255, 0.6026, 0.6926], ["Zn", 0.0369, 0.4349, 0.7173], ["Zn", 0.0298, 0.6408, 0.9367], ["Ti", 0.8046, 0.8377, 0.9406], ["O", 0.6796, 0.2125, 0.689], ["O", 0.6752, 0.6309, 0.6908], ["O", 0.9793, 0.2939, 0.6883], ["O", 0.4928, 0.4716, 0.6435], ["O", 0.5967, 0.0014, 0.7537], ["O", 0.9837, 0.007, 0.6439], ["Ti", 0.8478, 0.3163, 0.6654], ["Zn", 0.6283, 0.4287, 0.7595], ["O", 0.3812, 0.0026, 0.915], ["Zn", 0.811, 0.9512, 0.7318], ["O", 0.3483, 0.8406, 0.8633], ["O", 0.6598, 0.8261, 0.961], ["O", 0.5006, 0.0012, 0.6461], ["O", 0.4659, 0.8207, 0.9122], ["Ti", 0.3471, 0.3295, 0.6644], ["O", 0.8321, 0.695, 0.9579], ["O", 0.4854, 0.1363, 0.8647], ["O", 0.1666, 0.3187, 0.8369], ["O", 0.4197, 0.0514, 0.7867], ["O", 0.4898, 0.6979, 0.8572], ["O", 0.1749, 0.808, 0.9598], ["O", 0.8284, 0.6555, 0.646], ["O", 0.1348, 0.5091, 0.7537], ["Ti", 0.6885, 0.487, 0.6695], ["O", 0.3607, 0.6913, 0.6446], ["O", 0.6771, 0.5165, 0.8766], ["O", 0.8484, 0.1809, 0.6432], ["O", 0.3577, 0.3073, 0.8648], ["O", 0.8527, 0.1861, 0.9622], ["O", 0.0852, 0.0244, 0.8603], ["O", 0.0099, 0.8803, 0.7942], ["Ti", 0.3424, 0.8463, 0.9398], ["O", 0.5932, 0.9546, 0.697], ["Zn", 0.3187, 0.3241, 0.9374], ["Ti", 0.0243, 0.6665, 0.6717], ["Ti", 0.5412, 0.639, 0.778], ["Zn", 0.3447, 0.3144, 0.7327], ["O", 0.939, 0.2817, 0.9149], ["Ti", 0.8285, 0.3248, 0.9418], ["Zn", 0.6879, 0.1863, 0.7307], ["O", 0.0434, 0.6603, 0.7714], ["O", 0.3479, 0.4446, 0.696], ["Zn", 0.8098, 0.489, 0.8471], ["O", 0.8897, 0.9965, 0.6948], ["O", 0.9765, 0.4776, 0.9617], ["O", 0.8429, 0.5117, 0.9191], ["O", 0.9572, 0.1864, 0.8653], ["Ti", 0.5195, 0.8513, 0.6632], ["Ti", 0.5139, 0.1802, 0.9391], ["N", 0.8525, 0.3485, 0.861], ["Ti", 0.4903, 0.6678, 0.9332], ["Ti", 0.8067, 0.2027, 0.8841], ["O", 0.6577, 0.0078, 0.8716], ["O", 0.3644, 0.1773, 0.6454], ["Zn", 0.9867, 0.8566, 0.8391]]}, "definitions": "The barrier for holes is the channel's valence edge less the insulator's, and that for electrons is the insulator's conduction edge less the channel's. By our own rule, the glass's valence edge passes over one filled level for every 20 anions, which in oxides usually puts it 0.2 to 0.7 eV under the highest, and with nitrogen can put it further. Its conduction edge passes over up to as many empty levels that are spread over fewer than ten atoms.", "run_times": ["r²SCAN and HSE06 on the channel's crystal (4 atoms): 11 s on 16 vCPUs (Intel Xeon).", "melt, quench and vibrations of the glass with PET-MAD, 6 runs (114 atoms): 2,360 to 2,569 s each on 4 vCPUs (AMD EPYC).", "r²SCAN relaxation of the glass in the DFT code, 6 runs (114 atoms): 377 to 679 s each on 16 vCPUs (Intel Xeon).", "levels of the glass in the DFT code, once with HSE06 and twice with dielectric-dependent PBE0, 6 runs (114 atoms): 500 to 1,072 s each on 16 vCPUs (Intel Xeon).", "melt and quench of the insulator on the channel with PET-MAD, 10 runs (298 atoms): 1,181 to 2,015 s each on 16 vCPUs (AMD EPYC).", "r²SCAN relaxation of the stack in the DFT code, 10 runs (388 atoms): 506 to 1,009 s each on 16 vCPUs (Intel Xeon)."]}